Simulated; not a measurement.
{"formula": "Fe2Pd4Pt", "space_group": "Immm", "property": "plasma frequency and Fermi velocity", "method": {"name": "r²SCAN", "program": "The DFT code and BoltzTraP2 26.3.1", "known_error": "In our tests on 28 metals, its plasma frequencies missed the measured ones by 13% in the median and were mostly too high, most of all in the magnets Fe and FeSn, at 1.7 and 2.6 times the measured."}, "notes": ["BoltzTraP2 interpolated the bands from 3219 irreducible k-points. The sums over the Fermi surface are at 300 K, without spin–orbit coupling. The plasma frequency is Drude's, unscreened. All electrons are taken to have one mean free path λ, which isn't calculated. Correlations that make electrons heavier are left out.", "These are the figures of the magnetic order that is given, and can change much with that order.", "The remaining notes are on the crystal's structure and ground state.", "r²SCAN puts the magnetic metals Cr, Fe and Co too low in energy beside many of their compounds, so one that has been made can seem unstable, most of all where that element is among its competing phases.", "r²SCAN can give a metal moments that are too large, or that the real one lacks, and can choose the wrong order."], "values": {"plasma_frequency_eV": 4.49, "rms_fermi_velocity_1e5_m_per_s": 4.24, "resistivity_times_mean_free_path_1e-16_ohm_m2": 11.3, "lowest_plasma_frequency_eV": 1.89, "highest_plasma_frequency_eV": 6.83, "resistivity_times_mean_free_path_along_best_axis_1e-16_ohm_m2": 5.05, "resistivity_times_mean_free_path_along_worst_axis_1e-16_ohm_m2": 48.9}, "structure": {"cell": {"a": 2.734, "b": 4.482, "c": 16.709}, "sites": [["Fe", "4i", 0, 0, 0.136], ["Pd", "4i", 0, 0, 0.4135], ["Pd", "4j", 0.5, 0, 0.2705], ["Pt", "2b", 0, 0.5, 0.5]], "relaxed_in": "r²SCAN", "starting_structure": "a calculated one from the Alexandria database"}, "ground_state": {"method": "r²SCAN", "program": "dft", "energy_above_hull_meV_per_atom": 108, "magnetic_order": "antiferromagnetic"}, "notes_on_the_results": {"notes": ["The plasma frequency is 6.83 eV along a, 3.21 along b and 1.89 along c, with a root mean square of 4.49. On their own k-mesh, these sums have 0.63 states per eV and atom at the Fermi level.", "The resistivity times λ is 5.05 × 10⁻¹⁶ Ω m² along a, 21.6 along b and 48.9 along c, with a harmonic mean of 11.3."]}, "run_times": {"this_property": ["r²SCAN single point with band energies, 28 runs (14 atoms, 416 k-points, spin-polarised): from 31 s (bands at 240 k-points) to 97 s (bands at 293 k-points) on 16 vCPUs, summing to 24 min.", "BoltzTraP2, band interpolation and Boltzmann transport, 4 runs (14 atoms, 36 bands): from 6 s (80 irreducible k-points) to 20 s (1,260 irreducible k-points) on 4 vCPUs (AMD EPYC), summing to 45 s.", "BoltzTraP2, band interpolation and Boltzmann transport (14 atoms, 36 bands, 3,219 irreducible k-points): 49 s on 32 vCPUs (AMD EPYC).", "Together these used 6.8 vCPU-hours."]}}